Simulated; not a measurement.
{"material": "amorphous SiO₂/largely crystalline HfO₂ with an oxide layer of 50% Al and 50% Ho, at 10.9×10¹⁴ cations/cm²", "family": "thinner and thicker dipole layers between amorphous silica and largely crystalline hafnia", "design": {"dopant": "Al", "codopant": "Ho", "share": 50, "cations": 12}, "added_cations_1e14_per_cm2": {"Al": 5.44, "Ho": 5.44}, "method": "Learned potentials made this structure. NEP89 quenched the two films, and PET-MAD relaxed them, and then, with every mass set to 25 u, melted the middle of the stack at 5000 K, held it at 3200 K for 4.5 ps, cooled it to 1400 K in 9 ps and then to 100 K, and relaxed it. r²SCAN in our DFT code at 500 eV (PAW, Γ point, dipole correction) then relaxed it for up to 12 steps, towards 0.12 eV/Å. Atoms tagged 0 stayed where the potentials put them, and those tagged 2 moved as one body. The undoped stacks' and crystalline oxides' values were calculated beforehand in our DFT code, with the same PAW files. A threshold shift is the vacuum step of a blank, which is the same stack with a layer of HfO₂, less this stack's. The learned potential is poor for open 4f shells, so it melted Y in place of Ho, and only the DFT relaxation tells the two apart. There Ho is trivalent, with its 4f electrons held in the core, so their levels are left out of the gap. The blank's layer has as many cations as this one. What HSE06 adds to the blank is taken from a blank with eight. No cell was tested for whether bonds still join the silica to the hafnia.", "check_against_measurements": "At this dose the method failed its check. With La, Al and Y, mean shifts from the blank were 0.37 V off, where predicting no shift gives 0.29, though the three came out in the measured order. From the stack with no layer, which wasn't the check's zero, they were 0.20 V off. The measured values were interpolated or scaled from other doses, and the other elements and quantities are unchecked at this one. Measured with Al alone, in other stacks: +40 mV for each 10¹⁴/cm² (Suarez-Segovia et al., IEEE Electron Device Letters), and +0.12 V for 0.56 nm of its oxide (Zheng et al., IEEE Transactions on Electron Devices, 2022). No measured shift was compared for Ho.", "limits": "There is no silicon channel, gate metal or fixed charge, and the layer was put at the interface by hand. The potentials have no explicit long-range electrostatics. PET-MAD's energies favour large dipoles more than r²SCAN's do, so it probably exaggerates differences between layers. The slab's free faces can set its gap. The melt's height is fixed by an assumed volume for each oxide, which the added thickness mostly repeats.", "note": "This is one small glass. Its step scatters from glass to glass by 0.6 to 1.2 V, depending on the layer, so only the mean of many is a prediction. A state's shares are as our DFT code divides it among the atoms, and another division would give other shares.", "caution": "Some of these results are doubtful; see the notes after them.", "zero_of_the_shifts": "The blank only adds HfO₂ to HfO₂, which should shift nothing, yet its vacuum step lies 0.41 ± 0.05 V from that of the stack with no layer, for an unknown cause. So the zero of these shifts is unsure by about that much, and those from the blank were mostly more negative than the measured ones. This layer's mean shift is negative from the blank and positive from the stack with no layer, so the calculation doesn't show which way it moves a threshold.", "threshold_shift_of_all_cells_V": {"mean": -0.282, "standard_error": 0.087, "cells": 128, "mean_from_the_stack_with_no_layer": 0.128}, "r2SCAN": {"vacuum_step_hafnia_less_silica_eV": 1.225, "slab_gap_eV": 2.823, "highest_filled_state_shares": {"O": 0.95, "Si": 0.0, "Hf": 0.04, "Ho": 0.0, "Al": 0.0}, "lowest_empty_state_shares": {"O": 0.7, "Si": 0.23, "Hf": 0.0, "Ho": 0.06, "Al": 0.01}, "threshold_shift_V": -2.695, "largest_force_left_eV_per_angstrom": 0.096, "dopants": {"Al": {"effective_coordination_number": 3.72, "oxygen_bond_angstrom": 1.778, "share_of_its_oxygens_on_Si": 0.5, "share_of_its_oxygens_on_Hf": 0.22}, "Ho": {"effective_coordination_number": 4.58, "oxygen_bond_angstrom": 2.205, "share_of_its_oxygens_on_Si": 0.57, "share_of_its_oxygens_on_Hf": 0.29}}, "Si_O_Si_bridges": 39, "oxygens_on_one_Si": 18, "O_O_bonds": 0}, "structure_from_the_learned_potentials": {"cell_angstrom": [10.5, 10.5, 30.0], "elements": "O O O O O Si Si O Si Si Si O Si Si O O O Si O Si Si O O Si Si Si O O O O O Si O O O O O O O O Si O O O Si O O O O O O O O Si O O O Si Si O Si Si Si O Si O Si O O O O O Hf O O O Hf O Hf O O O O O O O Hf O O O Hf Hf O O O O Hf O O O O O O Hf Hf O Hf O Hf O O Hf O O Hf Hf O O Hf O Hf O Hf O Hf O Hf O O Hf O Hf O O Hf O O O O O O O Hf Hf O Ho Al Al O O O O Ho Al O O O O Ho O O Al O O O Ho Al O O Al O O Ho Ho", "tags": "101011000000111100101101001100010011001110100001010111001011010010110110211222221212112212212221212111111112222111222112211211122212121221211211111111111111111111111111111111", "positions_angstrom": [[5.787, 9.992, 17.399], [6.463, 9.793, 5.344], [6.728, 7.25, 12.528], [7.145, 3.904, 5.725], [5.166, 5.103, 12.062], [9.318, 0.857, 9.079], [5.062, 9.721, 6.182], [4.737, 3.018, 6.268], [2.286, 0.317, 6.262], [1.471, 7.931, 7.53], [6.609, 5.971, 8.617], [3.157, 4.156, 7.998], [1.968, 4.558, 12.189], [0.599, 9.021, 10.447], [1.187, 8.258, 9.134], [0.602, 3.739, 12.307], [5.326, 6.929, 8.242], [5.747, 4.28, 6.46], [2.192, 5.842, 13.161], [3.699, 2.698, 7.458], [6.17, 0.648, 16.379], [4.906, 2.489, 11.2], [3.79, 0.089, 5.626], [4.71, 3.571, 12.422], [8.681, 3.822, 6.293], [6.807, 9.943, 8.611], [9.996, 10.225, 10.044], [0.669, 0.157, 13.506], [4.597, 8.189, 6.072], [6.177, 4.528, 8.01], [0.676, 4.201, 8.637], [3.959, 1.694, 10.136], [8.748, 3.639, 7.912], [8.982, 10.395, 5.405], [10.356, 7.976, 11.437], [6.644, 6.147, 10.246], [1.889, 9.407, 6.973], [8.011, 6.479, 7.896], [9.711, 2.261, 9.865], [7.698, 0.748, 9.061], [2.144, 3.966, 9.317], [4.516, 2.015, 8.676], [0.273, 10.245, 16.893], [9.978, 0.842, 7.621], [9.97, 1.032, 6.005], [5.452, 10.163, 7.721], [8.366, 7.775, 5.582], [2.452, 2.435, 10.024], [2.732, 6.909, 7.278], [1.706, 9.864, 11.309], [0.962, 0.732, 5.397], [2.475, 8.739, 13.612], [4.174, 0.078, 10.393], [2.092, 10.135, 12.926], [9.45, 2.54, 5.646], [2.49, 1.681, 7.135], [4.619, 7.819, 11.15], [7.912, 9.303, 5.923], [5.145, 9.395, 11.001], [6.422, 9.207, 9.986], [9.066, 6.73, 6.637], [5.643, 6.582, 11.538], [4.341, 6.862, 6.933], [4.889, 5.607, 6.028], [1.831, 0.207, 17.051], [9.337, 5.275, 5.955], [9.681, 3.827, 9.211], [2.835, 9.709, 16.252], [0.046, 7.358, 6.967], [2.309, 4.953, 10.599], [9.135, 4.847, 10.268], [7.828, 9.237, 7.557], [9.507, 9.423, 23.116], [6.706, 5.945, 20.864], [1.222, 4.164, 18.892], [0.119, 0.673, 22.837], [6.838, 7.672, 24.207], [5.687, 2.423, 24.646], [4.247, 2.421, 23.127], [2.879, 9.414, 24.589], [4.243, 0.674, 19.16], [0.434, 5.923, 24.652], [9.03, 4.412, 18.832], [5.687, 5.926, 24.646], [9.284, 7.702, 19.015], [1.486, 4.281, 15.188], [6.839, 4.173, 24.212], [2.877, 5.918, 24.6], [9.368, 0.554, 18.98], [0.12, 4.171, 22.84], [9.504, 2.423, 23.119], [1.132, 3.535, 16.986], [2.842, 0.671, 22.641], [5.367, 4.171, 22.83], [2.878, 2.413, 24.605], [9.896, 2.891, 16.431], [9.505, 5.923, 23.115], [1.728, 2.268, 20.632], [0.435, 2.42, 24.656], [7.375, 3.908, 15.586], [2.107, 1.79, 16.815], [3.885, 4.254, 18.895], [3.975, 5.907, 21.002], [2.527, 4.093, 20.474], [7.864, 7.718, 20.454], [1.23, 7.681, 18.453], [5.221, 9.244, 19.144], [5.368, 7.669, 22.821], [4.25, 5.919, 23.126], [2.844, 7.659, 22.641], [8.126, 2.427, 24.584], [5.257, 5.898, 19.442], [1.859, 10.463, 18.677], [9.245, 5.902, 20.937], [1.587, 7.668, 24.226], [1.585, 4.168, 24.232], [8.095, 4.173, 22.627], [3.953, 7.577, 18.985], [2.576, 7.658, 20.474], [8.094, 0.677, 22.627], [6.836, 0.674, 24.21], [4.264, 2.599, 20.952], [8.14, 0.676, 20.484], [8.126, 9.424, 24.577], [10.478, 5.877, 19.105], [8.913, 2.507, 21.04], [5.036, 2.528, 19.092], [2.842, 4.161, 22.648], [0.436, 9.421, 24.653], [4.252, 9.419, 23.118], [6.423, 4.188, 19.022], [1.587, 0.669, 24.228], [6.441, 7.512, 18.936], [0.123, 7.674, 22.832], [7.971, 4.302, 20.512], [5.687, 9.423, 24.64], [8.127, 5.927, 24.579], [9.255, 9.386, 20.974], [8.097, 7.671, 22.625], [3.991, 9.32, 20.956], [6.883, 1.762, 19.331], [5.365, 0.673, 22.825], [2.657, 0.553, 20.486], [0.017, 9.429, 19.12], [5.589, 2.23, 16.782], [8.701, 6.504, 11.544], [5.675, 3.523, 15.404], [2.853, 5.329, 14.867], [1.382, 9.315, 20.707], [3.146, 3.576, 12.725], [5.654, 9.944, 12.458], [5.577, 0.333, 14.918], [8.025, 2.824, 17.526], [0.999, 7.25, 16.703], [9.486, 5.877, 13.341], [3.27, 0.725, 13.015], [6.767, 9.552, 20.404], [4.381, 4.646, 15.285], [0.578, 7.382, 13.669], [8.005, 9.171, 14.133], [0.281, 5.678, 17.063], [3.414, 8.461, 15.165], [1.446, 5.971, 20.585], [9.156, 2.025, 13.637], [5.427, 2.703, 13.634], [9.393, 3.973, 14.559], [6.41, 8.657, 13.788], [7.77, 0.89, 16.338], [2.491, 6.94, 15.636], [4.957, 0.87, 13.439], [0.018, 8.084, 15.511], [5.01, 8.126, 14.638], [10.443, 1.729, 12.11], [9.397, 10.418, 15.14]]}, "structure_after_r2SCAN": {"cell_angstrom": [10.5, 10.5, 30.0], "elements": "O O O O O Si Si O Si Si Si O Si Si O O O Si O Si Si O O Si Si Si O O O O O Si O O O O O O O O Si O O O Si O O O O O O O O Si O O O Si Si O Si Si Si O Si O Si O O O O O Hf O O O Hf O Hf O O O O O O O Hf O O O Hf Hf O O O O Hf O O O O O O Hf Hf O Hf O Hf O O Hf O O Hf Hf O O Hf O Hf O Hf O Hf O Hf O O Hf O Hf O O Hf O O O O O O O Hf Hf O Ho Al Al O O O O Ho Al O O O O Ho O O Al O O O Ho Al O O Al O O Ho Ho", "tags": "101011000000111100101101001100010011001110100001010111001011010010110110211222221212112212212221212111111112222111222112211211122212121221211211111111111111111111111111111111", "positions_angstrom": [[5.811, 10.056, 17.217], [6.463, 9.793, 5.344], [6.731, 7.266, 12.484], [7.145, 3.904, 5.725], [5.162, 5.104, 11.988], [9.306, 0.873, 9.078], [5.062, 9.721, 6.182], [4.737, 3.018, 6.268], [2.286, 0.317, 6.262], [1.471, 7.931, 7.53], [6.609, 5.971, 8.617], [3.157, 4.156, 7.998], [2.006, 4.592, 12.122], [0.594, 9.044, 10.415], [1.188, 8.257, 9.117], [0.622, 3.806, 12.178], [5.326, 6.929, 8.242], [5.747, 4.28, 6.46], [2.272, 5.895, 13.042], [3.699, 2.698, 7.458], [6.221, 0.705, 16.213], [4.91, 2.478, 11.156], [3.79, 0.089, 5.626], [4.712, 3.58, 12.372], [8.681, 3.822, 6.293], [6.807, 9.943, 8.611], [9.973, 10.214, 9.997], [0.71, 0.251, 13.4], [4.597, 8.189, 6.072], [6.177, 4.528, 8.01], [0.676, 4.201, 8.637], [3.942, 1.674, 10.127], [8.748, 3.639, 7.912], [8.982, 10.395, 5.405], [10.374, 7.999, 11.413], [6.657, 6.152, 10.228], [1.889, 9.407, 6.973], [8.011, 6.479, 7.896], [9.696, 2.28, 9.856], [7.685, 0.762, 9.043], [2.146, 3.96, 9.305], [4.516, 2.015, 8.676], [0.289, 10.361, 16.666], [9.978, 0.842, 7.621], [9.97, 1.032, 6.005], [5.452, 10.163, 7.721], [8.366, 7.775, 5.582], [2.436, 2.421, 9.992], [2.732, 6.909, 7.278], [1.714, 9.91, 11.21], [0.962, 0.732, 5.397], [2.494, 8.778, 13.47], [4.171, 0.051, 10.312], [2.113, 10.189, 12.824], [9.45, 2.54, 5.646], [2.49, 1.681, 7.135], [4.607, 7.807, 11.096], [7.912, 9.303, 5.923], [5.133, 9.375, 10.948], [6.429, 9.171, 9.952], [9.066, 6.73, 6.637], [5.642, 6.59, 11.515], [4.341, 6.862, 6.933], [4.889, 5.607, 6.028], [1.843, 0.305, 16.86], [9.337, 5.275, 5.955], [9.675, 3.855, 9.22], [2.857, 9.82, 16.05], [0.046, 7.358, 6.967], [2.364, 4.979, 10.535], [9.118, 4.902, 10.24], [7.828, 9.237, 7.557], [9.484, 9.535, 22.894], [6.685, 6.053, 20.646], [1.188, 4.262, 18.72], [0.097, 0.786, 22.615], [6.816, 7.785, 23.985], [5.664, 2.535, 24.424], [4.225, 2.533, 22.905], [2.856, 9.527, 24.367], [4.23, 0.776, 18.952], [0.412, 6.036, 24.43], [9.011, 4.504, 18.616], [5.665, 6.039, 24.424], [9.272, 7.806, 18.788], [1.56, 4.351, 15.043], [6.817, 4.286, 23.99], [2.855, 6.03, 24.378], [9.368, 0.681, 18.756], [0.098, 4.284, 22.618], [9.482, 2.536, 22.897], [1.156, 3.614, 16.842], [2.819, 0.784, 22.419], [5.345, 4.283, 22.609], [2.856, 2.526, 24.383], [9.925, 2.967, 16.295], [9.483, 6.036, 22.893], [1.754, 2.37, 20.39], [0.413, 2.533, 24.434], [7.42, 3.961, 15.449], [2.147, 1.883, 16.627], [3.861, 4.348, 18.642], [3.955, 6.003, 20.769], [2.528, 4.206, 20.27], [7.851, 7.825, 20.237], [1.225, 7.783, 18.266], [5.206, 9.34, 18.967], [5.346, 7.782, 22.599], [4.228, 6.032, 22.904], [2.822, 7.771, 22.419], [8.104, 2.539, 24.362], [5.254, 6.002, 19.23], [1.852, 10.54, 18.471], [9.223, 6.009, 20.705], [1.565, 7.781, 24.004], [1.563, 4.28, 24.01], [8.072, 4.285, 22.405], [3.941, 7.677, 18.77], [2.56, 7.757, 20.27], [8.072, 0.79, 22.405], [6.813, 0.786, 23.988], [4.28, 2.745, 20.733], [8.132, 0.784, 20.269], [8.104, 9.536, 24.355], [10.451, 5.965, 18.921], [8.888, 2.62, 20.801], [5.015, 2.627, 18.889], [2.82, 4.273, 22.426], [0.414, 9.533, 24.432], [4.229, 9.532, 22.896], [6.415, 4.266, 18.812], [1.565, 0.781, 24.006], [6.432, 7.616, 18.734], [0.1, 7.786, 22.61], [7.949, 4.412, 20.308], [5.665, 9.535, 24.418], [8.104, 6.039, 24.357], [9.244, 9.494, 20.734], [8.075, 7.783, 22.403], [3.972, 9.421, 20.734], [6.865, 1.829, 19.096], [5.343, 0.785, 22.603], [2.644, 0.64, 20.279], [-0.005, 9.53, 18.934], [5.614, 2.274, 16.56], [8.705, 6.572, 11.538], [5.728, 3.577, 15.256], [2.914, 5.403, 14.751], [1.36, 9.417, 20.508], [3.144, 3.56, 12.635], [5.674, 9.962, 12.36], [5.681, 0.306, 14.743], [8.057, 2.866, 17.409], [0.998, 7.331, 16.558], [9.534, 5.917, 13.263], [3.311, 0.76, 12.874], [6.76, 9.655, 20.198], [4.469, 4.724, 15.023], [0.645, 7.38, 13.579], [8.064, 9.203, 13.949], [0.273, 5.757, 16.852], [3.432, 8.526, 15.04], [1.422, 6.08, 20.383], [9.166, 2.11, 13.537], [5.464, 2.707, 13.544], [9.389, 4.044, 14.496], [6.432, 8.74, 13.736], [7.817, 0.953, 16.165], [2.502, 7.009, 15.493], [4.99, 0.895, 13.325], [0.054, 8.179, 15.346], [5.017, 8.158, 14.517], [10.47, 1.81, 12.065], [9.416, 10.47, 14.99]]}, "notes_on_the_results": {"known_limit": "Where our DFT code holds a lanthanide's 4f shell in the core, it uses pslibrary's PAW files with an added f projector. That projector was set by agreement with VASP, so a repeat in VASP isn't wholly independent. "}, "run_times": ["melt and quench of 2 cells with the learned potential PET-MAD, 64 runs (174 atoms): 2,247 to 5,195 s each on 4 vCPUs (AMD EPYC, Intel Xeon).", "r²SCAN relaxation in our DFT code, 128 runs (174 atoms): 154 to 872 s each on 16 vCPUs (AMD EPYC, Intel Xeon).", "HSE06 single point in our DFT code, 4 runs (174 atoms): 819 to 1,365 s each on 16 vCPUs (AMD EPYC, Intel Xeon)."]}